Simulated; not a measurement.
{"title": "Selective deposition: a molecule's loss from a full layer of SiMe₂(NMe₂)₂ [bis(dimethylamino)dimethylsilane] on bare Ru(0001), by H₂ [hydrogen]", "notation": "A star marks what is bound to the surface. Where an atom or a bond is called the face's, it may be the layer's.", "scope": "Only a few sorts of loss were searched, and “the by-product” is whatever leaves the layer. The co-reactant has to react within the layer. Any that splits elsewhere on the metal and diffuses in is left out. No other isomer of what leaves was searched.", "series": [{"series": "Selective deposition: a molecule's loss from a layer of SiMe₂(NMe₂)₂ [bis(dimethylamino)dimethylsilane] on each surface, by H₂ [hydrogen]", "what_changes": "the surface"}, {"series": "Selective deposition: a molecule's loss from a layer of each inhibitor on bare Ru(0001), by H₂ [hydrogen]", "what_changes": "the inhibitor"}, {"series": "Selective deposition: a molecule's loss from a layer of SiMe₂(NMe₂)₂ [bis(dimethylamino)dimethylsilane] on bare Ru(0001), by each co-reactant", "what_changes": "the co-reactant"}], "method": {"slab": "The slab was cut from the bulk crystal, with 4 atomic layers. The lowest 2 are held at the bulk's places. Its pattern was then repeated in a wider cell. It carries a layer of SiC₆H₁₇N₂ from SiMe₂(NMe₂)₂, held by C–Ru and N–Ru bonds (SiMe₂(NMe₂)₂ → SiC₆H₁₇N₂* + ½ H₂), with 3 in the cell, or 1.9 per nm². Learned potentials proposed that packing, and it's full by our own criterion. For each sort of loss up to three molecules were tried, from the half that the potential finds better held (or the nearest pairs, for a disulfide), and the easiest is given. A weaker one may go sooner, and the last ones later. For this record DFT relaxed all but the 50 held atoms of the slab's 178 (Ru₁₀₀Si₃C₁₈H₅₁N₆), in a periodic cell of 13.49 by 13.49 Å at 120° (1.57 nm²) that is 27.5 Å high.", "dft": "Plane-wave PAW DFT, with a cutoff of 510 eV (around which the plane waves fade out), a 2×2 mesh of k-points shifted from Γ by 0.5 and 0.5 of a step, Gaussian smearing of 0.2 eV and a dipole correction. Each gas is one molecule in a box, at the same cutoff. Structures were converged on r²SCAN+rVV10's own forces, to 0.03 eV/Å unless a doubt says otherwise, by our optimiser, in which a learned potential only chooses the next point. Each energy is then a single point with a search for lower electronic states, magnetic ones included. The values in optB88-vdW, rev-vdW-DF2 and RPBE are such single points on r²SCAN+rVV10's structures, and not those methods' own minima or saddles. RPBE has no dispersion term, so can put a state that dispersion binds, as it does a large adsorbed molecule, far too high.", "search_for_poses": "The bound state is the lowest unreacted one that the searches for reactions met, so only places near the reacting sites were tried.", "search_for_reactions": "The sorts of reaction were chosen by rule, from the molecule's groups and the face's sites. Each was searched with the potential PET-MAD (PET-MAD-S 1.6, learned from r²SCAN without spin), with D3(BJ) added, from many docked starts at a few sites of each kind, by climbing from half-made bonds and by driving them. DFT followed the likeliest paths of the likeliest sorts, going by their tops and by how firmly their products are held. A product is its own path's, and a lower one may lie at another site. A saddle has a negative curvature in DFT, and was followed down on both sides. No barrier was searched for between the gas, the bound state and a path's own start. A lower path, or another reaction altogether, may exist.", "warnings": "The optimiser's points go through the program's interface for dynamics, which can warn of a trajectory's energy whenever the search jumps to an unrelated structure. A real change of electronic state at a given structure shows against its single point, and is then listed as a doubt.", "states": "All of these are r²SCAN+rVV10's, unless a key names another method. An atom's number is its place in the cell, and a bonded neighbour is any atom within about 1.3 times the sum of the covalent radii, which at a saddle can be a mere contact. Energies count from the surface before the step, with any arriving gas far away. An imaginary wavenumber is from DFT's curvature along a direction that the optimiser's model gave, so its size is a lower limit. Where a molecule has no bound empty level, its LUMO is a state of its box. A d band's centre is taken from 10 eV below the Fermi level to 5 eV above. The dipole is the whole cell's, and is positive where its positive end is on top. Lists of vibrations hold the other atoms still, and so can give a smaller imaginary one. Positions are those of the molecule and the atoms that hold it, with the vacuum along +z."}, "known_errors": ["This method's transition states missed our check against measurements: r²SCAN+rVV10 put 18 of 19, mostly of small molecules on silicon and metals, lower against the gas than experiments do, and was off by 0.38 eV on average (76% of their mean size, or 3.7 decades in a rate at 250 °C), and rev-vdW-DF2 by 0.30 eV (59%). A second check judged r²SCAN+rVV10's mean errors by pass marks that we fixed beforehand. Its measurements are mostly of small molecules, and its desorptions mostly of weakly bound ones, near 200 K. The 55 free-energy barriers to desorption from metals were 22% off, mostly too high, which passes, but is no better than guessing one value for all (rev-vdW-DF2 was 30% off, mostly too low, and misses). Without Au and Ag r²SCAN+rVV10's error is 32%, which would miss. The 31 on bare oxides and graphite were 18% off, which passes (rev-vdW-DF2 was 29% off, and misses). The 20 prefactors of desorption were 1.5 decades off, mostly too high, which only just passes, but is no better than guessing one value for all. The 16 free-energy barriers to a first reaction on metals were 26% off, mostly too low, which misses (rev-vdW-DF2 was 26% off, mostly too low, and misses). The 14 free-energy barriers to a layer's decomposition on metals were 51% off, mostly too high, which misses, and is no better than guessing one value for all (rev-vdW-DF2 was 50% off, and misses). The worst was four times too high, in a perfect layer that left its fragments no free site, and 3 more layers gave no value. The 10 chances that a precursor reacts at a collision were 4.2 decades off, too high in 8, which misses, and is no better than guessing one value for all (rev-vdW-DF2 was 4.0 decades off, too high in 8, and misses). About half of those references are our estimates from the dose that saturates a face, whereas the calculation is for its best site. The 12 chances that H₂ or CH₄ reacts at a collision with a metal were 1.6 decades off, too high in 12, which passes (rev-vdW-DF2 was 1.0 decades off, too high in 10, and passes). The 43 full layers' densities were 27% off, which misses. On metals the outcome was right for 42 of 43 molecules that react on heating, and 18 of 27 that leave whole, which misses. Another 5 of its slowest cases hadn't ended. No rate was checked for a precursor of Mo, Ru or Hf, on a native oxide, or for any precursor on a layer.", "Outside the rates, energies are electronic ones, extrapolated to no smearing, with no zero-point, thermal or entropy terms and no spin–orbit coupling. They hold for this slab and coverage, and the slab's size wasn't varied for this case.", "The layer is one small, perfect patch, and its neighbours' rearranging adds noise to every energy. A molecule beside a gap, a step or an earlier loss may go much sooner. One that has made further bonds to the face or to its neighbours, which this layer leaves out, may go much later.", "These are calculated steps on ideal slabs, and no forecast of whether or where a film grows, even where the methods agree. A rule that we built on such steps called 22 of 50 published cases of selective deposition rightly (44%), where always saying “no selectivity” gets 25."], "doubts": ["Some of these results are doubtful; see the notes after them."], "binding": {"reference": "The binding counts from another form of the surface, 0.08 eV below the prepared one in r²SCAN+rVV10, which was met in this search, so that the surface's own rearrangement isn't taken for binding. “The surface alone” below is that form, whose levels and dipole can differ from the prepared one's.", "value": {"quantity": "adsorption energy, which is negative where it binds. With its sign turned it's the barrier to desorption, if none lies in the way of adsorption", "eV": {"r²SCAN+rVV10": -0.06, "optB88-vdW": -0.08, "rev-vdW-DF2": -0.05, "RPBE": 0.12}, "agreement": "The slab's 3 methods with dispersion agree on the sign, and span 0.03 eV, about a value near zero. RPBE, without dispersion, has the opposite sign to r²SCAN+rVV10."}, "held_by": "no bond or hydrogen bond, going by distances", "shortest_distances_Å": {"its H to the face's Ru": 3.17}, "states": {"the surface alone": {"bonded_neighbours_Å": {"Ru93": "9 Ru at 2.55 to 2.70", "H107": "C106 1.10"}, "bader_charges_e": {"Ru93": -0.05, "H107": 0.0}, "work_function_eV": 2.96, "d_band_centres_from_the_fermi_level_eV": {"Ru93": -1.7}, "dipole_e_Å": 1.91}, "the free molecule": {"bonded_neighbours_Å": {"H179": "H180 0.74"}, "bader_charges_e": {"H179": 0.0}, "homo_lumo_gap_eV": {"r²SCAN+rVV10": 10.91}}, "the bound molecule": {"bonded_neighbours_Å": {"Ru93": "9 Ru at 2.55 to 2.70", "H107": "C106 1.09", "H179": "H180 0.75"}, "bader_charges_e": {"Ru93": -0.05, "H107": 0.0, "H179": 0.01, "sum over the atoms from the gas": -0.03}, "work_function_eV": 2.95, "dipole_e_Å": 1.92}}, "vibrations": {"method": "r²SCAN+rVV10, harmonic, with imaginary wavenumbers written as negative", "moving_atoms": "H2", "zero_point_energy_less_the_reactants_eV": 0.07, "wavenumbers_per_cm": [4285, 373, 327, 304, 186, 147]}, "positions_Å": "Ru93 2.68 7.80 12.29; C106 3.86 5.54 14.49; H107 3.80 6.58 14.83; H179 1.72 7.56 15.31; H180 1.77 7.44 16.05"}, "reactions": [{"sort": "the group's replacement by the co-reactant", "equation": "C₆H₁₇N₂Si* + H₂ → SiMe₂(NMe₂)₂ + H*", "reacting_bonds": {"where_the_path's_search_began": "at a Ru atom bonded to nine Ru, for the first molecule that was tried", "bonds_to_form": ["H180–C106"], "bonds_to_break": ["H179–H180"], "pairs_that_the_search_drew_together": ["H179–Ru89"], "bonds_free_to_break_or_stay": ["C106–Ru88", "N110–Ru83", "N119–Ru87"]}, "outcome": "Two saddles were found on the path.", "reference": "Its energies count from another form of the surface, 0.08 eV below the prepared one in r²SCAN+rVV10.", "values": [{"quantity": "barrier, from the bound molecule to the highest saddle", "eV": {"r²SCAN+rVV10": 0.29, "optB88-vdW": 0.43, "rev-vdW-DF2": 0.36, "RPBE": 0.44}, "agreement": "The slab's 3 methods with dispersion span 0.14 eV, or 48% of r²SCAN+rVV10's value."}, {"quantity": "energy of the highest saddle, from the reactants apart", "eV": {"r²SCAN+rVV10": 0.23, "optB88-vdW": 0.35, "rev-vdW-DF2": 0.31, "RPBE": 0.56}, "agreement": "The slab's 3 methods with dispersion agree on the sign, and span 0.12 eV, or 52% of r²SCAN+rVV10's value. RPBE, without dispersion, has the same sign as r²SCAN+rVV10."}, {"quantity": "largest rise to a saddle on the path itself, between the two states that give it in r²SCAN+rVV10", "definition": "The energy of saddle 2 less that of intermediate 1. It's the path's largest rise from a minimum to a later saddle.", "eV": {"r²SCAN+rVV10": 0.72, "optB88-vdW": 0.67, "rev-vdW-DF2": 0.68, "RPBE": 0.72}, "agreement": "The slab's 3 methods with dispersion span 0.05 eV, or 7% of r²SCAN+rVV10's value."}, {"quantity": "reaction energy with all the products on the surface, from the reactants apart", "eV": {"r²SCAN+rVV10": -0.69, "optB88-vdW": -0.55, "rev-vdW-DF2": -0.55, "RPBE": -0.46}, "agreement": "The slab's 3 methods with dispersion agree on the sign, and span 0.14 eV, or 20% of r²SCAN+rVV10's value. RPBE, without dispersion, has the same sign as r²SCAN+rVV10."}, {"quantity": "reaction energy with the by-product in the gas, from the reactants apart", "eV": {"r²SCAN+rVV10": 0.63, "optB88-vdW": 0.56, "rev-vdW-DF2": 0.38, "RPBE": -2.47}, "agreement": "The slab's 3 methods with dispersion agree on the sign, and span 0.25 eV, or 40% of r²SCAN+rVV10's value. RPBE, without dispersion, has the opposite sign to r²SCAN+rVV10."}, {"quantity": "desorption energy of the by-product, which includes the surface's relaxation afterwards, with no barrier searched for", "eV": {"r²SCAN+rVV10": 1.32, "optB88-vdW": 1.11, "rev-vdW-DF2": 0.93, "RPBE": -2.01}, "agreement": "The slab's 3 methods with dispersion agree on the sign, and span 0.39 eV, or 30% of r²SCAN+rVV10's value. RPBE, without dispersion, has the opposite sign to r²SCAN+rVV10."}], "notes": ["The search met a form of the surface 0.08 eV below the one that it began from, and energies count from the lower. A state that doesn't share that form may be too high by about as much.", "Where two minima follow each other on the path, the saddle between them wasn't located. They can differ in conformation or in bonding."], "states": [{"state": "the path's start", "is": "a minimum", "energy_eV": -0.06, "lengths_Å": {"H180–C106": 3.23, "H179–H180": 0.75, "H179–Ru89": 3.7, "C106–Ru88": 2.15, "N110–Ru83": 2.27, "N119–Ru87": 2.3}, "bonded_neighbours_Å": {"Ru83": "N110 2.27, 9 Ru at 2.62 to 2.77", "Ru87": "N119 2.30, 9 Ru at 2.61 to 2.77", "Ru88": "C106 2.15, 9 Ru at 2.59 to 2.75", "Ru89": "9 Ru at 2.54 to 2.73", "C106": "H108 1.09, H107 1.09, Si101 1.81, Ru88 2.15", "N110": "C109 1.47, C111 1.48, Si101 1.80, Ru83 2.27", "N119": "C118 1.47, C120 1.48, Si101 1.80, Ru87 2.30", "H179": "H180 0.75", "H180": "H179 0.75"}, "bader_charges_e": {"Ru83": 0.1, "Ru87": 0.08, "Ru88": 0.11, "Ru89": -0.04, "C106": -1.07, "N110": -1.42, "N119": -1.42, "H179": 0.01, "H180": -0.04, "sum over the atoms from the gas": -0.03}, "work_function_eV": 2.95, "dipole_e_Å": 1.92}, {"state": "saddle 1", "is": "a saddle", "energy_eV": 0.23, "lengths_Å": {"H180–C106": 2.63, "H179–H180": 0.77, "H179–Ru89": 2.22, "C106–Ru88": 2.16, "N110–Ru83": 2.27, "N119–Ru87": 2.3}, "angles_deg": {"H179–H180–C106": 101, "Ru88–C106–H180": 100}, "imaginary_wavenumber_per_cm": 438, "bonded_neighbours_Å": {"Ru83": "N110 2.27, 9 Ru at 2.61 to 2.77", "Ru87": "N119 2.30, 9 Ru at 2.62 to 2.77", "Ru88": "C106 2.16, 9 Ru at 2.60 to 2.76", "Ru89": "9 Ru at 2.57 to 2.73", "C106": "H108 1.09, H107 1.09, Si101 1.81, Ru88 2.16", "N110": "C109 1.47, C111 1.48, Si101 1.80, Ru83 2.27", "N119": "C118 1.47, C120 1.48, Si101 1.79, Ru87 2.30", "H179": "H180 0.77", "H180": "H179 0.77"}, "bader_charges_e": {"Ru83": 0.1, "Ru87": 0.08, "Ru88": 0.11, "Ru89": -0.01, "C106": -1.07, "N110": -1.42, "N119": -1.41, "H179": -0.01, "H180": -0.05}, "work_function_eV": 2.89, "dipole_e_Å": 1.97, "other_bonds_since_the_reactants": "Ru77–C132 formed"}, {"state": "intermediate 1", "is": "a minimum", "energy_eV": -1.08, "lengths_Å": {"H180–C106": 3.22, "H179–H180": 3.08, "H179–Ru89": 1.88, "C106–Ru88": 2.16, "N110–Ru83": 2.28, "N119–Ru87": 2.3}, "bonded_neighbours_Å": {"Ru83": "N110 2.28, 9 Ru at 2.62 to 2.77", "Ru87": "N119 2.30, 9 Ru at 2.62 to 2.77", "Ru88": "C106 2.16, 9 Ru at 2.60 to 2.75", "Ru89": "H180 1.83, H179 1.88, 9 Ru at 2.57 to 2.76", "C106": "H108 1.09, H107 1.10, Si101 1.81, Ru88 2.16", "N110": "C109 1.47, C111 1.48, Si101 1.81, Ru83 2.28", "N119": "C118 1.47, C120 1.48, Si101 1.80, Ru87 2.30", "H179": "Ru89 1.88, Ru94 1.88, Ru93 1.91", "H180": "Ru89 1.83, Ru84 1.84, Ru85 1.88"}, "bader_charges_e": {"Ru83": 0.1, "Ru87": 0.08, "Ru88": 0.13, "Ru89": 0.1, "C106": -1.08, "N110": -1.41, "N119": -1.41, "H179": -0.29, "H180": -0.27}, "work_function_eV": 2.93, "dipole_e_Å": 1.93, "other_bonds_since_the_reactants": "Ru77–C132, Ru84–H180, Ru85–H180, Ru89–H180, Ru93–H179 and Ru94–H179 formed"}, {"state": "intermediate 2", "is": "a minimum", "energy_eV": -0.97, "lengths_Å": {"H180–C106": 2.32, "H179–H180": 2.75, "H179–Ru89": 1.89, "C106–Ru88": 2.18, "N110–Ru83": 2.29, "N119–Ru87": 2.3}, "other_bonds_since_the_reactants": "Ru84–H180, Ru88–H180, Ru89–H180, Ru93–H179 and Ru94–H179 formed"}, {"state": "saddle 2", "is": "a saddle", "energy_eV": -0.36, "lengths_Å": {"H180–C106": 1.44, "H179–H180": 2.45, "H179–Ru89": 1.9, "C106–Ru88": 2.32, "N110–Ru83": 2.29, "N119–Ru87": 2.3}, "angles_deg": {"H179–H180–C106": 110, "Ru88–C106–H180": 48}, "imaginary_wavenumber_per_cm": 917, "bonded_neighbours_Å": {"Ru83": "N110 2.29, 9 Ru at 2.62 to 2.78", "Ru87": "N119 2.30, 9 Ru at 2.61 to 2.78", "Ru88": "H180 1.71, C106 2.32, 9 Ru at 2.64 to 2.74", "Ru89": "H179 1.90, 9 Ru at 2.57 to 2.73", "C106": "H107 1.09, H108 1.10, Si101 1.83, Ru88 2.32", "N110": "C109 1.47, C111 1.48, Si101 1.80, Ru83 2.29", "N119": "C118 1.47, C120 1.48, Si101 1.78, Ru87 2.30", "H179": "Ru94 1.86, Ru89 1.90, Ru93 1.91", "H180": "Ru88 1.71"}, "bader_charges_e": {"Ru83": 0.09, "Ru87": 0.07, "Ru88": 0.06, "Ru89": 0.04, "C106": -0.99, "N110": -1.43, "N119": -1.43, "H179": -0.3, "H180": -0.01}, "work_function_eV": 2.9, "dipole_e_Å": 1.96, "other_bonds_since_the_reactants": "Ru93–H179 and Ru94–H179 formed"}, {"state": "the path's end", "is": "a minimum", "energy_eV": -0.69, "lengths_Å": {"H180–C106": 1.1, "H179–H180": 2.85, "H179–Ru89": 1.9, "C106–Ru88": 3.26, "N110–Ru83": 2.34, "N119–Ru87": 2.35}, "bonded_neighbours_Å": {"Ru83": "N110 2.34, 9 Ru at 2.64 to 2.74", "Ru87": "N119 2.35, 9 Ru at 2.64 to 2.74", "Ru88": "9 Ru at 2.56 to 2.72", "Ru89": "H179 1.90, 9 Ru at 2.54 to 2.75", "C106": "H107 1.09, H108 1.09, H180 1.10, Si101 1.85", "N110": "C109 1.47, C111 1.48, Si101 1.79, Ru83 2.34", "N119": "C118 1.48, C120 1.48, Si101 1.79, Ru87 2.35", "H179": "Ru93 1.88, Ru94 1.88, Ru89 1.90", "H180": "C106 1.10"}, "bader_charges_e": {"Ru83": 0.07, "Ru87": 0.07, "Ru88": -0.06, "Ru89": 0.01, "C106": -0.81, "N110": -1.43, "N119": -1.43, "H179": -0.3, "H180": 0.04}, "work_function_eV": 2.86, "dipole_e_Å": 2.0, "other_bonds_since_the_reactants": "Ru93–H179 and Ru94–H179 formed"}, {"state": "the surface after the step", "is": "a minimum", "lengths_Å": {"H179–Ru89": 1.91}, "bonded_neighbours_Å": {"Ru83": "9 Ru at 2.58 to 2.71", "Ru87": "9 Ru at 2.57 to 2.71", "Ru88": "9 Ru at 2.57 to 2.69", "Ru89": "H179 1.91, 9 Ru at 2.54 to 2.76", "H179": "Ru93 1.87, Ru94 1.88, Ru89 1.91"}, "bader_charges_e": {"Ru83": -0.08, "Ru87": -0.08, "Ru88": -0.07, "Ru89": 0.02, "H179": -0.3}, "work_function_eV": 3.48, "dipole_e_Å": 1.47, "other_bonds_since_the_reactants": "Ru93–H179 and Ru94–H179 formed"}, {"state": "the leaving gas", "is": "a molecule of SiC₆H₁₈N₂", "lengths_Å": {"H180–C106": 1.09}, "bonded_neighbours_Å": {"C106": "H107 1.09, H180 1.09, H108 1.09, Si101 1.87", "N110": "C111 1.45, C109 1.45, Si101 1.72", "N119": "C120 1.45, C118 1.45, Si101 1.72", "H180": "C106 1.09"}, "bader_charges_e": {"C106": -0.73, "N110": -1.53, "N119": -1.53, "H180": 0.0}, "homo_lumo_gap_eV": {"r²SCAN+rVV10": 4.71}}], "vibrations_at_its_top": {"method": "r²SCAN+rVV10, harmonic, with imaginary wavenumbers written as negative", "moving_atoms": "C6H19N2Si", "zero_point_energy_less_the_reactants_eV": 0.08, "wavenumbers_per_cm": [3789, 3172, 3094, 3092, 3091, 3079, 3075, 3016, 3015, 3004, 3001, 2994, 2988, 2979, 2941, 2936, 2933, 2906, 1482, 1476, 1472, 1468, 1458, 1452, 1445, 1442, 1439, 1433, 1426, 1421, 1404, 1398, 1366, 1266, 1234, 1232, 1164, 1160, 1126, 1117, 1104, 1098, 1032, 1023, 930, 921, 887, 875, 829, 758, 728, 687, 678, 623, 606, 576, 521, 481, 452, 445, 425, 411, 400, 378, 364, 341, 325, 300, 293, 284, 263, 251, 244, 232, 207, 182, 173, 163, 135, 116, 89, 87, 61, -440]}, "positions_Å": {"saddle 1": "Ru83 5.39 3.09 12.38; Ru87 6.78 5.48 12.39; Ru88 4.02 5.46 12.35; Ru89 1.34 5.47 12.31; Si101 5.38 4.74 15.19; C102 5.44 4.69 17.07; H103 4.53 4.23 17.46; H104 6.29 4.15 17.49; H105 5.47 5.70 17.47; C106 3.89 5.50 14.51; H107 3.73 6.52 14.87; H108 3.02 4.93 14.83; C109 6.62 2.25 15.12; N110 5.45 3.02 14.65; C111 4.27 2.32 15.19; H112 6.47 1.19 14.86; H113 7.52 2.59 14.62; H114 6.74 2.33 16.21; H115 4.26 1.30 14.78; H116 3.35 2.82 14.86; H117 4.30 2.26 16.28; C118 8.09 5.32 15.30; N119 6.81 5.70 14.68; C120 6.58 7.11 15.06; H121 8.07 5.54 16.38; H122 8.89 5.91 14.84; H123 8.30 4.27 15.15; H124 5.66 7.51 14.61; H125 7.42 7.72 14.71; H126 6.51 7.21 16.16; H179 1.23 6.57 14.24; H180 1.34 6.07 14.82", "the surface after the step": "Ru83 5.39 3.11 12.31; Ru87 6.74 5.45 12.30; Ru88 4.07 5.44 12.30; Ru89 1.40 5.45 12.30; Ru93 2.74 7.78 12.32; Ru94 -0.02 7.80 12.35; H179 1.37 7.03 13.36"}}], "rates": {"about": "Rates are by transition-state theory, from each named method's energies on r²SCAN+rVV10's structures, with a value for each temperature. The spread is the range of the methods' logarithms. rev-vdW-DF2 and optB88-vdW are close kin, so their agreement shows little. Gases are ideal, with their translation, rigid rotation, symmetry number and spin. Calculated vibrations are r²SCAN+rVV10's harmonic ones, of the whole molecule and of the surface's light atoms that it engages. A small imaginary one counts as real, and any under 50 cm⁻¹ is raised to that. Every site is taken to cover 0.2 nm², to match the calculated one, to ignore its neighbours and to trap each molecule that strikes it while it's empty. Desorption follows from that by detailed balance. “At once” marks a constant over kT/h, about 10¹³ s⁻¹, where this theory fails and no spread is given. A reaction's rate is how fast an unreacted site is converted for good, if that were its only reaction. A layer's group that leaves as a molecule counts as lost only once it's in the gas. The rate includes the wait for a molecule, so it can't exceed the collisions, and methods that all reach that limit may still differ on the barrier. Tunnelling, other conformers and a weakly bound molecule's free gliding are left out, so the spread isn't the whole error. These are single steps on an ideal face, and not rates of growth.", "celsius": [150, 250, 350, 450], "gas_pressure_Pa": 10, "log10_collisions_with_a_site_per_second": [5.3, 5.2, 5.2, 5.1], "the_whole_molecule": {"vibrations": "calculated", "entropy_of_adsorption_J_per_mol_K_at_250_C_and_1_bar": -89, "desorption": {"log10_rate_constant_per_second": {"r²SCAN+rVV10": ["at once", "at once", "at once", "at once"], "rev-vdW-DF2": ["at once", "at once", "at once", "at once"], "optB88-vdW": ["at once", "at once", "at once", "at once"]}}, "log10_share_of_sites_taken_if_it_did_not_react": {"r²SCAN+rVV10": [-8.7, -8.7, -8.7, -8.7], "rev-vdW-DF2": [-8.8, -8.8, -8.8, -8.7], "optB88-vdW": [-8.5, -8.6, -8.6, -8.6], "spread": [0.3, 0.2, 0.2, 0.1]}}, "reactions": [{"equation": "C₆H₁₇N₂Si* + H₂ → SiMe₂(NMe₂)₂ + H*", "vibrations": "calculated", "over_its_transition_state_from_the_bound_molecule": {"log10_prefactor_per_second_at_250_C": 12.0, "arrhenius_activation_energy_eV_at_250_C": {"r²SCAN+rVV10": 0.28, "rev-vdW-DF2": 0.34, "optB88-vdW": 0.42}, "log10_rate_constant_per_second": {"r²SCAN+rVV10": [8.7, 9.3, 9.8, 10.1], "rev-vdW-DF2": [7.9, 8.7, 9.2, 9.6], "optB88-vdW": [7.1, 8.0, 8.7, 9.1], "spread": [1.6, 1.3, 1.1, 1.0]}}, "log10_reverse_rate_constant_per_second": {"r²SCAN+rVV10": [3.1, 5.1, 6.4, 7.4], "rev-vdW-DF2": [3.9, 5.7, 6.9, 7.8], "optB88-vdW": [3.4, 5.3, 6.6, 7.6], "spread": [0.8, 0.6, 0.5, 0.4]}, "desorption_of_its_by_product": {"log10_prefactor_per_second_at_250_C": 21.3, "arrhenius_activation_energy_eV_at_250_C": {"r²SCAN+rVV10": 1.25, "rev-vdW-DF2": 0.86, "optB88-vdW": 1.04}, "log10_rate_constant_per_second": {"r²SCAN+rVV10": [6.4, 9.2, 11.2, 12.5], "rev-vdW-DF2": [11.1, 13.0, "at once", "at once"], "optB88-vdW": [8.9, 11.3, 12.9, "at once"], "spread": [4.7, 3.8, null, null]}}, "log10_chance_that_a_colliding_molecule_reacts_before_it_leaves": {"r²SCAN+rVV10": [-5.3, -4.6, -4.1, -3.7], "rev-vdW-DF2": [-6.2, -5.3, -4.7, -4.3], "optB88-vdW": [-6.7, -5.7, -5.1, -4.6], "spread": [1.4, 1.1, 1.0, 0.9]}, "log10_rate_per_site_per_second": {"r²SCAN+rVV10": [-0.1, 0.6, 1.1, 1.4], "rev-vdW-DF2": [-0.9, -0.1, 0.4, 0.9], "optB88-vdW": [-1.5, -0.5, 0.1, 0.6], "spread": [1.4, 1.1, 1.0, 0.8]}}]}, "notes_on_the_results": {"doubts": ["The layer is crowded, in that its weakest molecule gains 1.4 eV less than a lone one in r²SCAN+rVV10. Any one molecule's loss can relieve that, so a fast loss may only thin the layer."]}, "run_times": ["r²SCAN+rVV10 relaxation, with the learned potential PET-MAD choosing the steps, 7 runs (153 to 180 atoms): 250 to 978 s each on 16 vCPUs (AMD EPYC, Intel Xeon).", "r²SCAN+rVV10 single point, with a search for lower electronic states, 13 runs (153 to 180 atoms): 1,767 to 3,362 s each on 16 vCPUs (AMD EPYC, Intel Xeon).", "r²SCAN+rVV10 relaxation of a molecule in the DFT code, with the learned potential PET-MAD choosing the steps, 2 runs (2 to 27 atoms): 15 to 56 s each on 8 vCPUs (AMD EPYC).", "r²SCAN+rVV10 single point of a molecule in the DFT code, with a search for lower electronic states, 2 runs (2 to 27 atoms): 15 to 48 s each on 8 vCPUs (AMD EPYC).", "search for the step's paths with the learned potential PET-MAD and D3(BJ) (180 atoms): 11,061 s on 32 vCPUs (AMD EPYC).", "r²SCAN+rVV10 search for saddles and their ends in the DFT code, with the learned potential PET-MAD choosing the steps (180 atoms): 8,961 s on 16 vCPUs (AMD EPYC).", "anneals by molecular dynamics, and relaxations with a learned potential, and not DFT (153 atoms): 55 s on one shared H100.", "rev-vdW-DF2 single point of a molecule in the DFT code, with a search for lower electronic states, 2 runs (2 to 27 atoms): 9 to 53 s each on 8 vCPUs (AMD EPYC, Intel Xeon).", "optB88-vdW single point of a molecule in the DFT code, with a search for lower electronic states, 2 runs (2 to 27 atoms): 10 to 26 s each on 8 vCPUs (AMD EPYC).", "RPBE single point of a molecule in the DFT code, with a search for lower electronic states, 2 runs (2 to 27 atoms): 5 to 15 s each on 8 vCPUs (AMD EPYC).", "rev-vdW-DF2 single point, with a search for lower electronic states (178 atoms): 1,325 s on 16 vCPUs (AMD EPYC).", "optB88-vdW single point, with a search for lower electronic states (178 atoms): 1,183 s on 16 vCPUs (AMD EPYC).", "RPBE single point, with a search for lower electronic states (178 atoms): 1,137 s on 16 vCPUs (AMD EPYC).", "rev-vdW-DF2 single points on 6 structures in the DFT code, with a search for lower electronic states (180 atoms): 5,646 s on 16 vCPUs (AMD EPYC).", "optB88-vdW single points on 6 structures in the DFT code, with a search for lower electronic states (180 atoms): 6,548 s on 16 vCPUs (Intel Xeon).", "RPBE single points on 6 structures in the DFT code, with a search for lower electronic states (180 atoms): 4,324 s on 16 vCPUs (Intel Xeon).", "r²SCAN+rVV10 force constants by finite differences in the DFT code, 8 runs (153 to 180 atoms): 364 to 13,429 s each on 16 vCPUs (AMD EPYC, Intel Xeon).", "r²SCAN+rVV10 force constants by finite differences in the DFT code, 2 runs (2 to 27 atoms): 29 to 1,298 s each on 8 vCPUs (AMD EPYC)."]}